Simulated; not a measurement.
{"material": "amorphous Al₀.₆Zr₀.₄O₁.₀₃N₀.₄₄ on GaN", "family": "amorphous insulators on GaN and silicon carbide", "design": {"channel": "GaN", "host": "Al", "guest": "Zr", "share": 0.4, "nitrogen": 0.3}, "what": "one periodic stack of amorphous Al₀.₆Zr₀.₄O₁.₀₃N₀.₄₄ and GaN(0001), with two interfaces", "formula": "Al30Ga120Zr20H18N144O58", "method": "Quenched from the melt with the learned potential PET-MAD, and partly relaxed in r²SCAN with the channel's inner planes held. The barriers use this stack's line-up, HSE06 edges for the channel, and dielectric-dependent PBE0 edges for the vibrating glass. The channel is two mirrored halves, whose backs are capped with hydrogen and face each other across a gap.", "check_against_measurements": {"summary": "Barriers for holes were compared with 18 photoemission values from three groups, mostly of simple oxides on GaN. A change of insulator within one group's values was 0.63 eV off, against 1.03 eV for predicting no change, but among the metal oxides alone it was hardly better than predicting no change. Barriers for electrons failed the same check (1.6 eV off, no better than no change), and oxynitrides, the interface's own dipole and the other properties are unchecked.", "properties": {"barrier for holes": {"bar": "missed, with an error in a change of 0.63 eV, where 0.5 was allowed and predicting no change gives 1.03", "least_change_taken_as_resolved": "0.65 eV"}}, "failed": {"barrier for electrons": "an error in a change of 1.63 eV, against a bar of 0.50 and 1.60 for predicting no change"}}, "known_limit": "Against 12 measured cases on GaN and SiC, ten of this method's conduction edges were within about 0.8 eV, as often high as low. MgO's was about 3 eV too low, and that of an oxide of Al and Ti 1.5 eV too high. So a change in the barrier for electrons between insulators was no better than predicting none.", "caveats": ["By our own rule, a cell is partly crystallised if its cations' strongest Bragg peak is over half a perfect crystal's. Glassy ones have 0.15 to 0.4 of it, and some lie between.", "The hybrid's gaps of these glasses can miss those of real films by about 2 eV either way. Silica's is 9.9 eV against a measured 8.9 (Afanas'ev and Stesmans, 2000), and MgO's barriers on GaN are 2.3 eV for holes and 0.1 for electrons, against a measured 1.2 and 2.8 (Supardan and colleagues, 2019)."], "against_photoemission": "This very pair wasn't compared. In the check's Al₂O₃ on GaN, the insulator's conduction edge over the channel's valence edge is 0.13 eV above the median of 3 series of measurements (whose values span 0.8 eV), and the barrier for holes is within 0.1 eV of the median of 2 series of measurements (whose values span 0.8 eV). In the check's Al₀.₆₄Ti₀.₃₆O₁.₆₈ on GaN, the insulator's conduction edge over the channel's valence edge is 1.55 eV above one group's measured value, and the barrier for holes is 0.66 eV above one group's measured value. Nitrogen moves the valence edge, and this design may miss by another amount.", "quench_ps": 13.8, "partly_crystallised": false, "strongest_bragg_peak_of_the_cations": 0.262, "barriers_ev": {"electrons": 0.941, "holes": 0.773}, "r2scan_gap_at_one_k_point_ev": 2.195, "largest_force_left_ev_angstrom": 0.043, "structure_from_learned_potential": {"lattice_angstrom": [[9.567, 5.524, 0.0], [-9.567, 5.524, 0.0], [0.0, 0.0, 46.063]], "sites_fractional": [["Ga", 0.0004, 0.5045, 0.6079], ["Ga", 0.1655, 0.8354, 0.609], ["Ga", 0.9997, 0.0043, 0.6088], ["Ga", 0.1726, 0.3408, 0.6079], ["Ga", 0.3343, 0.6704, 0.6085], ["Ga", 0.3308, 0.1696, 0.6112], ["Ga", 0.4989, 0.5047, 0.6079], ["Ga", 0.6681, 0.834, 0.6092], ["Ga", 0.5019, 0.0009, 0.6073], ["Ga", 0.6681, 0.336, 0.6111], ["Ga", 0.8351, 0.6681, 0.6079], ["Ga", 0.8335, 0.168, 0.6115], ["N", 0.1661, 0.6712, 0.5947], ["N", 0.3331, 0.0033, 0.5966], ["N", 0.1675, 0.1692, 0.5953], ["N", 0.3356, 0.5056, 0.5932], ["N", 0.5039, 0.8364, 0.5946], ["N", 0.4989, 0.3342, 0.5969], ["N", 0.6688, 0.6694, 0.5945], ["N", 0.8325, 0.0027, 0.5958], ["N", 0.6687, 0.1696, 0.5955], ["N", 0.8325, 0.5005, 0.5946], ["N", 0.0019, 0.8375, 0.5949], ["N", 0.9993, 0.335, 0.5959], ["Ga", 0.1668, 0.6674, 0.5525], ["Ga", 0.3332, 0.0008, 0.5531], ["Ga", 0.1671, 0.1669, 0.5529], ["Ga", 0.3337, 0.5007, 0.5519], ["Ga", 0.5007, 0.8333, 0.5525], ["Ga", 0.5002, 0.3332, 0.5536], ["Ga", 0.6669, 0.6672, 0.5525], ["Ga", 0.8329, 0.0005, 0.5531], ["Ga", 0.668, 0.1677, 0.5532], ["Ga", 0.8329, 0.4996, 0.5526], ["Ga", 0.0003, 0.8339, 0.5526], ["Ga", 0.9995, 0.3331, 0.5531], ["N", 0.0, 0.5, 0.5388], ["N", 0.1667, 0.8333, 0.5388], ["N", 0.0, 0.0, 0.5388], ["N", 0.1667, 0.3333, 0.5388], ["N", 0.3333, 0.6667, 0.5388], ["N", 0.3333, 0.1667, 0.5388], ["N", 0.5, 0.5, 0.5388], ["N", 0.6667, 0.8333, 0.5388], ["N", 0.5, 0.0, 0.5388], ["N", 0.6667, 0.3333, 0.5388], ["N", 0.8333, 0.6667, 0.5388], ["N", 0.8333, 0.1667, 0.5388], ["Ga", 0.0, 0.5, 0.4964], ["Ga", 0.1667, 0.8333, 0.4964], ["Ga", 0.0, 0.0, 0.4964], ["Ga", 0.1667, 0.3333, 0.4964], ["Ga", 0.3333, 0.6667, 0.4964], ["Ga", 0.3333, 0.1667, 0.4964], ["Ga", 0.5, 0.5, 0.4964], ["Ga", 0.6667, 0.8333, 0.4964], ["Ga", 0.5, 0.0, 0.4964], ["Ga", 0.6667, 0.3333, 0.4964], ["Ga", 0.8333, 0.6667, 0.4964], ["Ga", 0.8333, 0.1667, 0.4964], ["N", 0.1667, 0.6667, 0.4825], ["N", 0.3333, 1.0, 0.4825], ["N", 0.1667, 0.1667, 0.4825], ["N", 0.3333, 0.5, 0.4825], ["N", 0.5, 0.8333, 0.4825], ["N", 0.5, 0.3333, 0.4825], ["N", 0.6667, 0.6667, 0.4825], ["N", 0.8333, 1.0, 0.4825], ["N", 0.6667, 0.1667, 0.4825], ["N", 0.8333, 0.5, 0.4825], ["N", 0.0, 0.8333, 0.4825], ["N", 1.0, 0.3333, 0.4825], ["Ga", 0.1667, 0.6667, 0.44], ["Ga", 0.3333, 1.0, 0.44], ["Ga", 0.1667, 0.1667, 0.44], ["Ga", 0.3333, 0.5, 0.44], ["Ga", 0.5, 0.8333, 0.44], ["Ga", 0.5, 0.3333, 0.44], ["Ga", 0.6667, 0.6667, 0.44], ["Ga", 0.8333, 1.0, 0.44], ["Ga", 0.6667, 0.1667, 0.44], ["Ga", 0.8333, 0.5, 0.44], ["Ga", 0.0, 0.8333, 0.44], ["Ga", 1.0, 0.3333, 0.44], ["N", 0.0, 0.5, 0.4261], ["N", 0.1667, 0.8333, 0.4261], ["N", 0.0, 0.0, 0.4261], ["N", 0.1667, 0.3333, 0.4261], ["N", 0.3333, 0.6667, 0.4261], ["N", 0.3333, 0.1667, 0.4261], ["N", 0.5, 0.5, 0.4261], ["N", 0.6667, 0.8333, 0.4261], ["N", 0.5, 0.0, 0.4261], ["N", 0.6667, 0.3333, 0.4261], ["N", 0.8333, 0.6667, 0.4261], ["N", 0.8333, 0.1667, 0.4261], ["Ga", 0.0, 0.5, 0.3836], ["Ga", 0.1667, 0.8333, 0.3836], ["Ga", 0.0, 0.0, 0.3836], ["Ga", 0.1667, 0.3333, 0.3836], ["Ga", 0.3333, 0.6667, 0.3836], ["Ga", 0.3333, 0.1667, 0.3836], ["Ga", 0.5, 0.5, 0.3836], ["Ga", 0.6667, 0.8333, 0.3836], ["Ga", 0.5, 0.0, 0.3836], ["Ga", 0.6667, 0.3333, 0.3836], ["Ga", 0.8333, 0.6667, 0.3836], ["Ga", 0.8333, 0.1667, 0.3836], ["N", 0.1667, 0.6667, 0.3697], ["N", 0.3333, 1.0, 0.3697], ["N", 0.1667, 0.1667, 0.3697], ["N", 0.3333, 0.5, 0.3697], ["N", 0.5, 0.8333, 0.3697], ["N", 0.5, 0.3333, 0.3697], ["N", 0.6667, 0.6667, 0.3697], ["N", 0.8333, 1.0, 0.3697], ["N", 0.6667, 0.1667, 0.3697], ["N", 0.8333, 0.5, 0.3697], ["N", 0.0, 0.8333, 0.3697], ["N", 1.0, 0.3333, 0.3697], ["H", 0.3333, 1.0, 0.3475], ["H", 0.1667, 0.1667, 0.3475], ["H", 0.3333, 0.5, 0.3475], ["H", 0.5, 0.8333, 0.3475], ["H", 0.6667, 0.6667, 0.3475], ["H", 0.6667, 0.1667, 0.3475], ["H", 0.8333, 0.5, 0.3475], ["H", 0.0, 0.8333, 0.3475], ["H", 1.0, 0.3333, 0.3475], ["Ga", 0.9992, 0.4997, 0.0004], ["Ga", 0.173, 0.8393, 0.0001], ["Ga", 0.0073, 0.0068, 0.9987], ["Ga", 0.179, 0.3449, 0.9995], ["Ga", 0.3357, 0.67, 0.0008], ["Ga", 0.3365, 0.1769, 0.9987], ["Ga", 0.507, 0.5066, 0.0022], ["Ga", 0.6701, 0.8337, 0.0014], ["Ga", 0.5059, 0.0038, 0.9984], ["Ga", 0.6748, 0.3377, 0.9985], ["Ga", 0.84, 0.6705, 0.0009], ["Ga", 0.8457, 0.1672, 0.9968], ["N", 0.1674, 0.6688, 0.0131], ["N", 0.3398, 0.007, 0.0127], ["N", 0.1698, 0.1724, 0.0138], ["N", 0.3416, 0.5092, 0.0155], ["N", 0.5028, 0.8378, 0.014], ["N", 0.5072, 0.3372, 0.0142], ["N", 0.6762, 0.6732, 0.0155], ["N", 0.8388, 0.0012, 0.0134], ["N", 0.6759, 0.169, 0.0117], ["N", 0.8366, 0.5022, 0.0146], ["N", 0.0076, 0.8399, 0.0133], ["N", 0.0046, 0.3353, 0.0136], ["Ga", 0.1664, 0.6666, 0.0562], ["Ga", 0.3348, 0.0016, 0.0557], ["Ga", 0.1671, 0.1674, 0.056], ["Ga", 0.3341, 0.5008, 0.057], ["Ga", 0.5003, 0.8342, 0.0564], ["Ga", 0.5011, 0.3333, 0.0562], ["Ga", 0.668, 0.6676, 0.0571], ["Ga", 0.8346, 0.0009, 0.0559], ["Ga", 0.6686, 0.1673, 0.0551], ["Ga", 0.8332, 0.4997, 0.0566], ["Ga", 0.0009, 0.8346, 0.0561], ["Ga", 0.0005, 0.3329, 0.0558], ["N", 0.0, 0.5, 0.0703], ["N", 0.1667, 0.8333, 0.0703], ["N", 0.0, 0.0, 0.0703], ["N", 0.1667, 0.3333, 0.0703], ["N", 0.3333, 0.6667, 0.0703], ["N", 0.3333, 0.1667, 0.0703], ["N", 0.5, 0.5, 0.0703], ["N", 0.6667, 0.8333, 0.0703], ["N", 0.5, 0.0, 0.0703], ["N", 0.6667, 0.3333, 0.0703], ["N", 0.8333, 0.6667, 0.0703], ["N", 0.8333, 0.1667, 0.0703], ["Ga", 0.0, 0.5, 0.1128], ["Ga", 0.1667, 0.8333, 0.1128], ["Ga", 0.0, 0.0, 0.1128], ["Ga", 0.1667, 0.3333, 0.1128], ["Ga", 0.3333, 0.6667, 0.1128], ["Ga", 0.3333, 0.1667, 0.1128], ["Ga", 0.5, 0.5, 0.1128], ["Ga", 0.6667, 0.8333, 0.1128], ["Ga", 0.5, 0.0, 0.1128], ["Ga", 0.6667, 0.3333, 0.1128], ["Ga", 0.8333, 0.6667, 0.1128], ["Ga", 0.8333, 0.1667, 0.1128], ["N", 0.1667, 0.6667, 0.1267], ["N", 0.3333, 1.0, 0.1267], ["N", 0.1667, 0.1667, 0.1267], ["N", 0.3333, 0.5, 0.1267], ["N", 0.5, 0.8333, 0.1267], ["N", 0.5, 0.3333, 0.1267], ["N", 0.6667, 0.6667, 0.1267], ["N", 0.8333, 1.0, 0.1267], ["N", 0.6667, 0.1667, 0.1267], ["N", 0.8333, 0.5, 0.1267], ["N", 0.0, 0.8333, 0.1267], ["N", 1.0, 0.3333, 0.1267], ["Ga", 0.1667, 0.6667, 0.1692], ["Ga", 0.3333, 1.0, 0.1692], ["Ga", 0.1667, 0.1667, 0.1692], ["Ga", 0.3333, 0.5, 0.1692], ["Ga", 0.5, 0.8333, 0.1692], ["Ga", 0.5, 0.3333, 0.1692], ["Ga", 0.6667, 0.6667, 0.1692], ["Ga", 0.8333, 1.0, 0.1692], ["Ga", 0.6667, 0.1667, 0.1692], ["Ga", 0.8333, 0.5, 0.1692], ["Ga", 0.0, 0.8333, 0.1692], ["Ga", 1.0, 0.3333, 0.1692], ["N", 0.0, 0.5, 0.183], ["N", 0.1667, 0.8333, 0.183], ["N", 0.0, 0.0, 0.183], ["N", 0.1667, 0.3333, 0.183], ["N", 0.3333, 0.6667, 0.183], ["N", 0.3333, 0.1667, 0.183], ["N", 0.5, 0.5, 0.183], ["N", 0.6667, 0.8333, 0.183], ["N", 0.5, 0.0, 0.183], ["N", 0.6667, 0.3333, 0.183], ["N", 0.8333, 0.6667, 0.183], ["N", 0.8333, 0.1667, 0.183], ["Ga", 0.0, 0.5, 0.2255], ["Ga", 0.1667, 0.8333, 0.2255], ["Ga", 0.0, 0.0, 0.2255], ["Ga", 0.1667, 0.3333, 0.2255], ["Ga", 0.3333, 0.6667, 0.2255], ["Ga", 0.3333, 0.1667, 0.2255], ["Ga", 0.5, 0.5, 0.2255], ["Ga", 0.6667, 0.8333, 0.2255], ["Ga", 0.5, 0.0, 0.2255], ["Ga", 0.6667, 0.3333, 0.2255], ["Ga", 0.8333, 0.6667, 0.2255], ["Ga", 0.8333, 0.1667, 0.2255], ["N", 0.1667, 0.6667, 0.2394], ["N", 0.3333, 1.0, 0.2394], ["N", 0.1667, 0.1667, 0.2394], ["N", 0.3333, 0.5, 0.2394], ["N", 0.5, 0.8333, 0.2394], ["N", 0.5, 0.3333, 0.2394], ["N", 0.6667, 0.6667, 0.2394], ["N", 0.8333, 1.0, 0.2394], ["N", 0.6667, 0.1667, 0.2394], ["N", 0.8333, 0.5, 0.2394], ["N", 0.0, 0.8333, 0.2394], ["N", 1.0, 0.3333, 0.2394], ["H", 0.3333, 1.0, 0.2616], ["H", 0.1667, 0.1667, 0.2616], ["H", 0.3333, 0.5, 0.2616], ["H", 0.5, 0.8333, 0.2616], ["H", 0.6667, 0.6667, 0.2616], ["H", 0.6667, 0.1667, 0.2616], ["H", 0.8333, 0.5, 0.2616], ["H", 0.0, 0.8333, 0.2616], ["H", 1.0, 0.3333, 0.2616], ["O", 0.4375, 0.2531, 0.7888], ["Zr", 0.4615, 0.4875, 0.7282], ["Al", 0.6575, 0.1598, 0.6645], ["O", 0.5043, 0.5388, 0.6476], ["Al", 0.1698, 0.67, 0.6706], ["Al", 0.6687, 0.5186, 0.9489], ["O", 0.1852, 0.5328, 0.6926], ["N", 0.9704, 0.7751, 0.7458], ["O", 0.3171, 0.8208, 0.9053], ["Al", 0.3288, 0.8399, 0.9432], ["Zr", 0.5628, 0.4733, 0.878], ["O", 0.8378, 0.0824, 0.9009], ["O", 0.6523, 0.8368, 0.961], ["O", 0.6616, 0.8167, 0.6514], ["N", 0.3963, 0.4496, 0.9094], ["N", 0.5781, 0.8169, 0.9052], ["O", 0.6711, 0.2011, 0.7562], ["Zr", 0.8231, 0.5002, 0.6749], ["N", 0.5298, 0.541, 0.9622], ["Al", 0.4477, 0.8275, 0.8791], ["Al", 0.0293, 0.3439, 0.9474], ["O", 0.0359, 0.2903, 0.8578], ["Al", 0.2315, 0.16, 0.7745], ["Al", 0.223, 0.2394, 0.6724], ["N", 0.3406, 0.2005, 0.9581], ["O", 0.0728, 0.0696, 0.7506], ["N", 0.8303, 0.164, 0.654], ["Zr", 0.6764, 0.9912, 0.9368], ["Zr", 0.6426, 0.0143, 0.8272], ["O", 0.9617, 0.5277, 0.8521], ["Zr", 0.0123, 0.2778, 0.8131], ["N", 0.0543, 0.3295, 0.7596], ["O", 0.4204, 0.9355, 0.8043], ["O", 0.3582, 0.3886, 0.6917], ["Al", 0.9041, 0.2514, 0.8847], ["O", 0.4411, 0.837, 0.745], ["Al", 0.118, 0.2381, 0.7353], ["O", 0.0139, 0.9935, 0.9576], ["O", 0.0147, 0.3888, 0.9101], ["O", 0.9763, 0.4646, 0.96], ["Al", 0.981, 0.5692, 0.814], ["O", 0.9907, 0.9901, 0.6489], ["Zr", 0.6514, 0.3599, 0.7774], ["Zr", 0.5946, 0.0216, 0.7288], ["Al", 0.2586, 0.918, 0.8183], ["O", 0.5051, 0.7778, 0.8465], ["O", 0.3244, 0.0786, 0.8418], ["Al", 0.9742, 0.074, 0.9264], ["O", 0.0006, 0.66, 0.9101], ["O", 0.4575, 0.6618, 0.6958], ["N", 0.0602, 0.199, 0.6963], ["O", 0.0745, 0.4822, 0.8034], ["O", 0.3242, 0.8146, 0.6932], ["O", 0.8752, 0.4816, 0.7519], ["N", 0.8439, 0.659, 0.9594], ["Zr", 0.3367, 0.0029, 0.6781], ["Al", 0.1945, 0.5213, 0.7711], ["O", 0.6273, 0.9411, 0.692], ["O", 0.6912, 0.5873, 0.6978], ["Al", 0.0163, 0.6409, 0.7359], ["O", 0.8482, 0.7963, 0.799], ["O", 0.44, 0.176, 0.9002], ["O", 0.7849, 0.316, 0.8849], ["Al", 0.4465, 0.6197, 0.8266], ["N", 0.7846, 0.2258, 0.8224], ["Al", 0.0151, 0.8358, 0.7837], ["O", 0.3046, 0.1505, 0.6532], ["N", 0.4994, 0.0008, 0.9541], ["O", 0.0108, 0.522, 0.6494], ["Al", 0.3448, 0.5263, 0.6674], ["Zr", 0.2341, 0.406, 0.8811], ["O", 0.2969, 0.2941, 0.7455], ["Zr", 0.7487, 0.8519, 0.8778], ["O", 0.5069, 0.0026, 0.6484], ["Al", 0.766, 0.368, 0.8453], ["O", 0.2708, 0.5999, 0.879], ["Al", 0.3181, 0.6751, 0.7209], ["N", 0.8339, 0.6717, 0.6491], ["Al", 0.4918, 0.8085, 0.6696], ["Al", 0.0519, 0.9424, 0.7249], ["O", 0.6263, 0.8911, 0.7887], ["Al", 0.69, 0.7744, 0.7818], ["Zr", 0.0267, 0.3467, 0.6713], ["O", 0.5881, 0.6271, 0.805], ["O", 0.6006, 0.4477, 0.7485], ["Zr", 0.4586, 0.6322, 0.9367], ["N", 0.8757, 0.1577, 0.9543], ["O", 0.9144, 0.9004, 0.9074], ["O", 0.8769, 0.3633, 0.6986], ["O", 0.1503, 0.835, 0.6523], ["N", 0.6784, 0.3547, 0.9561], ["N", 0.9037, 0.8709, 0.6984], ["N", 0.1954, 0.3586, 0.648], ["Al", 0.7991, 0.7241, 0.7244], ["O", 0.0199, 0.6557, 0.6966], ["O", 0.3464, 0.6399, 0.7969], ["Zr", 0.8566, 0.4554, 0.9238], ["O", 0.225, 0.8099, 0.8502], ["O", 0.3354, 0.5516, 0.745], ["O", 0.1875, 0.9881, 0.7893], ["O", 0.0795, 0.7449, 0.8041], ["O", 0.8045, 0.0973, 0.7255], ["O", 0.7873, 0.9782, 0.8438], ["Zr", 0.3574, 0.2675, 0.8265], ["Al", 0.4726, 0.1384, 0.8658], ["N", 0.382, 0.4509, 0.8483], ["N", 0.6859, 0.3316, 0.6519], ["Zr", 0.131, 0.6654, 0.8775], ["O", 0.5315, 0.0138, 0.8649], ["N", 0.709, 0.6635, 0.86], ["O", 0.1692, 0.6402, 0.747], ["N", 0.1995, 0.3839, 0.9597], ["N", 0.786, 0.5005, 0.8106], ["O", 0.1797, 0.8406, 0.958], ["O", 0.6992, 0.5022, 0.9112], ["O", 0.21, 0.007, 0.7059], ["Zr", 0.8779, 0.3068, 0.7401], ["Al", 0.6675, 0.6595, 0.6633], ["O", 0.6692, 0.7249, 0.7456], ["Zr", 0.993, 0.8109, 0.9376], ["Al", 0.4382, 0.8139, 0.7833], ["Al", 0.7436, 0.6387, 0.8221], ["O", 0.1353, 0.2127, 0.9116], ["O", 0.5383, 0.1183, 0.6976], ["Zr", 0.8462, 0.0193, 0.6844], ["Zr", 0.4921, 0.1827, 0.9402], ["Al", 0.28, 0.3045, 0.9381], ["N", 0.1731, 0.2304, 0.8064], ["Al", 0.9823, 0.8367, 0.6645], ["N", 0.333, 0.6796, 0.6484], ["N", 0.573, 0.3245, 0.8512], ["O", 0.3415, 0.6995, 0.9594]]}, "structure_after_r2scan": {"lattice_angstrom": [[9.567, 5.524, 0.0], [-9.567, 5.524, 0.0], [0.0, 0.0, 46.063]], "sites_fractional": [["Ga", 0.998, 0.4996, 0.6082], ["Ga", 0.1623, 0.8302, 0.6093], ["Ga", 0.9969, 0.9989, 0.6092], ["Ga", 0.1692, 0.3358, 0.6082], ["Ga", 0.3313, 0.6653, 0.6089], ["Ga", 0.3277, 0.1646, 0.6114], ["Ga", 0.4958, 0.5, 0.6082], ["Ga", 0.6651, 0.829, 0.6097], ["Ga", 0.4987, 0.9967, 0.6076], ["Ga", 0.6652, 0.3306, 0.6113], ["Ga", 0.8316, 0.6629, 0.6083], ["Ga", 0.8304, 0.1626, 0.6118], ["N", 0.1637, 0.6669, 0.5949], ["N", 0.3299, 0.9987, 0.5967], ["N", 0.1645, 0.1643, 0.5955], ["N", 0.3328, 0.5009, 0.5935], ["N", 0.5014, 0.8321, 0.595], ["N", 0.4961, 0.3299, 0.5971], ["N", 0.6658, 0.6652, 0.5947], ["N", 0.8299, 0.9975, 0.596], ["N", 0.666, 0.1648, 0.5956], ["N", 0.8302, 0.496, 0.5949], ["N", 0.9991, 0.8327, 0.5952], ["N", 0.9964, 0.3306, 0.596], ["Ga", 0.1664, 0.6668, 0.5526], ["Ga", 0.3326, 0.0002, 0.5532], ["Ga", 0.1667, 0.1664, 0.553], ["Ga", 0.3334, 0.5003, 0.5521], ["Ga", 0.5006, 0.8329, 0.5527], ["Ga", 0.4996, 0.3326, 0.5537], ["Ga", 0.6666, 0.6669, 0.5526], ["Ga", 0.8326, 1.0, 0.5533], ["Ga", 0.6676, 0.1672, 0.5533], ["Ga", 0.8326, 0.4991, 0.5528], ["Ga", 1.0, 0.8333, 0.5528], ["Ga", 0.999, 0.3325, 0.5532], ["N", 0.0, 0.5, 0.5388], ["N", 0.1667, 0.8333, 0.5388], ["N", 0.0, 0.0, 0.5388], ["N", 0.1667, 0.3333, 0.5388], ["N", 0.3333, 0.6667, 0.5388], ["N", 0.3333, 0.1667, 0.5388], ["N", 0.5, 0.5, 0.5388], ["N", 0.6667, 0.8333, 0.5388], ["N", 0.5, 0.0, 0.5388], ["N", 0.6667, 0.3333, 0.5388], ["N", 0.8333, 0.6667, 0.5388], ["N", 0.8333, 0.1667, 0.5388], ["Ga", 0.0, 0.5, 0.4964], ["Ga", 0.1667, 0.8333, 0.4964], ["Ga", 0.0, 0.0, 0.4964], ["Ga", 0.1667, 0.3333, 0.4964], ["Ga", 0.3333, 0.6667, 0.4964], ["Ga", 0.3333, 0.1667, 0.4964], ["Ga", 0.5, 0.5, 0.4964], ["Ga", 0.6667, 0.8333, 0.4964], ["Ga", 0.5, 0.0, 0.4964], ["Ga", 0.6667, 0.3333, 0.4964], ["Ga", 0.8333, 0.6667, 0.4964], ["Ga", 0.8333, 0.1667, 0.4964], ["N", 0.1667, 0.6667, 0.4825], ["N", 0.3333, 1.0, 0.4825], ["N", 0.1667, 0.1667, 0.4825], ["N", 0.3333, 0.5, 0.4825], ["N", 0.5, 0.8333, 0.4825], ["N", 0.5, 0.3333, 0.4825], ["N", 0.6667, 0.6667, 0.4825], ["N", 0.8333, 1.0, 0.4825], ["N", 0.6667, 0.1667, 0.4825], ["N", 0.8333, 0.5, 0.4825], ["N", 0.0, 0.8333, 0.4825], ["N", 1.0, 0.3333, 0.4825], ["Ga", 0.1667, 0.6667, 0.44], ["Ga", 0.3333, 1.0, 0.44], ["Ga", 0.1667, 0.1667, 0.44], ["Ga", 0.3333, 0.5, 0.44], ["Ga", 0.5, 0.8333, 0.44], ["Ga", 0.5, 0.3333, 0.44], ["Ga", 0.6667, 0.6667, 0.44], ["Ga", 0.8333, 1.0, 0.44], ["Ga", 0.6667, 0.1667, 0.44], ["Ga", 0.8333, 0.5, 0.44], ["Ga", 0.0, 0.8333, 0.44], ["Ga", 1.0, 0.3333, 0.44], ["N", 0.0, 0.5, 0.4261], ["N", 0.1667, 0.8333, 0.4261], ["N", 0.0, 0.0, 0.4261], ["N", 0.1667, 0.3333, 0.4261], ["N", 0.3333, 0.6667, 0.4261], ["N", 0.3333, 0.1667, 0.4261], ["N", 0.5, 0.5, 0.4261], ["N", 0.6667, 0.8333, 0.4261], ["N", 0.5, 0.0, 0.4261], ["N", 0.6667, 0.3333, 0.4261], ["N", 0.8333, 0.6667, 0.4261], ["N", 0.8333, 0.1667, 0.4261], ["Ga", 0.0, 0.5, 0.3836], ["Ga", 0.1667, 0.8333, 0.3836], ["Ga", 0.0, 0.0, 0.3836], ["Ga", 0.1667, 0.3333, 0.3836], ["Ga", 0.3333, 0.6667, 0.3836], ["Ga", 0.3333, 0.1667, 0.3836], ["Ga", 0.5, 0.5, 0.3836], ["Ga", 0.6667, 0.8333, 0.3836], ["Ga", 0.5, 0.0, 0.3836], ["Ga", 0.6667, 0.3333, 0.3836], ["Ga", 0.8333, 0.6667, 0.3836], ["Ga", 0.8333, 0.1667, 0.3836], ["N", 0.1667, 0.6667, 0.3697], ["N", 0.3333, 1.0, 0.3697], ["N", 0.1667, 0.1667, 0.3697], ["N", 0.3333, 0.5, 0.3697], ["N", 0.5, 0.8333, 0.3697], ["N", 0.5, 0.3333, 0.3697], ["N", 0.6667, 0.6667, 0.3697], ["N", 0.8333, 1.0, 0.3697], ["N", 0.6667, 0.1667, 0.3697], ["N", 0.8333, 0.5, 0.3697], ["N", 0.0, 0.8333, 0.3697], ["N", 1.0, 0.3333, 0.3697], ["H", 0.3333, 1.0, 0.3475], ["H", 0.1667, 0.1667, 0.3475], ["H", 0.3333, 0.5, 0.3475], ["H", 0.5, 0.8333, 0.3475], ["H", 0.6667, 0.6667, 0.3475], ["H", 0.6667, 0.1667, 0.3475], ["H", 0.8333, 0.5, 0.3475], ["H", 0.0, 0.8333, 0.3475], ["H", 1.0, 0.3333, 0.3475], ["Ga", 0.9956, 0.4966, 1.0], ["Ga", 0.1683, 0.8362, 0.0004], ["Ga", 0.0025, 0.0029, 0.9987], ["Ga", 0.1757, 0.3433, 0.9986], ["Ga", 0.333, 0.6689, 0.001], ["Ga", 0.3325, 0.1729, 0.9991], ["Ga", 0.503, 0.5059, 0.0013], ["Ga", 0.6687, 0.8333, 0.0022], ["Ga", 0.5016, 0.0004, 0.9985], ["Ga", 0.6705, 0.3345, 0.9986], ["Ga", 0.8351, 0.6665, 0.0008], ["Ga", 0.8409, 0.1627, 0.9964], ["N", 0.1637, 0.666, 0.0132], ["N", 0.3359, 0.0037, 0.013], ["N", 0.166, 0.1706, 0.0134], ["N", 0.3373, 0.5066, 0.015], ["N", 0.4999, 0.8355, 0.0142], ["N", 0.5033, 0.3361, 0.0139], ["N", 0.672, 0.6701, 0.0154], ["N", 0.8374, 0.0004, 0.014], ["N", 0.672, 0.1659, 0.0117], ["N", 0.8337, 0.4992, 0.0145], ["N", 0.0029, 0.8364, 0.0134], ["N", 0.0019, 0.333, 0.0131], ["Ga", 0.1657, 0.6661, 0.0562], ["Ga", 0.3343, 0.0011, 0.0558], ["Ga", 0.1664, 0.1673, 0.0558], ["Ga", 0.3335, 0.5003, 0.0568], ["Ga", 0.4999, 0.8341, 0.0565], ["Ga", 0.5007, 0.3335, 0.056], ["Ga", 0.6674, 0.667, 0.057], ["Ga", 0.8347, 0.0012, 0.0561], ["Ga", 0.6681, 0.1667, 0.055], ["Ga", 0.833, 0.4994, 0.0565], ["Ga", 0.0002, 0.8341, 0.0561], ["Ga", 1.0, 0.3325, 0.0555], ["N", 0.0, 0.5, 0.0703], ["N", 0.1667, 0.8333, 0.0703], ["N", 0.0, 0.0, 0.0703], ["N", 0.1667, 0.3333, 0.0703], ["N", 0.3333, 0.6667, 0.0703], ["N", 0.3333, 0.1667, 0.0703], ["N", 0.5, 0.5, 0.0703], ["N", 0.6667, 0.8333, 0.0703], ["N", 0.5, 0.0, 0.0703], ["N", 0.6667, 0.3333, 0.0703], ["N", 0.8333, 0.6667, 0.0703], ["N", 0.8333, 0.1667, 0.0703], ["Ga", 0.0, 0.5, 0.1128], ["Ga", 0.1667, 0.8333, 0.1128], ["Ga", 0.0, 0.0, 0.1128], ["Ga", 0.1667, 0.3333, 0.1128], ["Ga", 0.3333, 0.6667, 0.1128], ["Ga", 0.3333, 0.1667, 0.1128], ["Ga", 0.5, 0.5, 0.1128], ["Ga", 0.6667, 0.8333, 0.1128], ["Ga", 0.5, 0.0, 0.1128], ["Ga", 0.6667, 0.3333, 0.1128], ["Ga", 0.8333, 0.6667, 0.1128], ["Ga", 0.8333, 0.1667, 0.1128], ["N", 0.1667, 0.6667, 0.1267], ["N", 0.3333, 1.0, 0.1267], ["N", 0.1667, 0.1667, 0.1267], ["N", 0.3333, 0.5, 0.1267], ["N", 0.5, 0.8333, 0.1267], ["N", 0.5, 0.3333, 0.1267], ["N", 0.6667, 0.6667, 0.1267], ["N", 0.8333, 1.0, 0.1267], ["N", 0.6667, 0.1667, 0.1267], ["N", 0.8333, 0.5, 0.1267], ["N", 0.0, 0.8333, 0.1267], ["N", 1.0, 0.3333, 0.1267], ["Ga", 0.1667, 0.6667, 0.1692], ["Ga", 0.3333, 1.0, 0.1692], ["Ga", 0.1667, 0.1667, 0.1692], ["Ga", 0.3333, 0.5, 0.1692], ["Ga", 0.5, 0.8333, 0.1692], ["Ga", 0.5, 0.3333, 0.1692], ["Ga", 0.6667, 0.6667, 0.1692], ["Ga", 0.8333, 1.0, 0.1692], ["Ga", 0.6667, 0.1667, 0.1692], ["Ga", 0.8333, 0.5, 0.1692], ["Ga", 0.0, 0.8333, 0.1692], ["Ga", 1.0, 0.3333, 0.1692], ["N", 0.0, 0.5, 0.183], ["N", 0.1667, 0.8333, 0.183], ["N", 0.0, 0.0, 0.183], ["N", 0.1667, 0.3333, 0.183], ["N", 0.3333, 0.6667, 0.183], ["N", 0.3333, 0.1667, 0.183], ["N", 0.5, 0.5, 0.183], ["N", 0.6667, 0.8333, 0.183], ["N", 0.5, 0.0, 0.183], ["N", 0.6667, 0.3333, 0.183], ["N", 0.8333, 0.6667, 0.183], ["N", 0.8333, 0.1667, 0.183], ["Ga", 0.0, 0.5, 0.2255], ["Ga", 0.1667, 0.8333, 0.2255], ["Ga", 0.0, 0.0, 0.2255], ["Ga", 0.1667, 0.3333, 0.2255], ["Ga", 0.3333, 0.6667, 0.2255], ["Ga", 0.3333, 0.1667, 0.2255], ["Ga", 0.5, 0.5, 0.2255], ["Ga", 0.6667, 0.8333, 0.2255], ["Ga", 0.5, 0.0, 0.2255], ["Ga", 0.6667, 0.3333, 0.2255], ["Ga", 0.8333, 0.6667, 0.2255], ["Ga", 0.8333, 0.1667, 0.2255], ["N", 0.1667, 0.6667, 0.2394], ["N", 0.3333, 1.0, 0.2394], ["N", 0.1667, 0.1667, 0.2394], ["N", 0.3333, 0.5, 0.2394], ["N", 0.5, 0.8333, 0.2394], ["N", 0.5, 0.3333, 0.2394], ["N", 0.6667, 0.6667, 0.2394], ["N", 0.8333, 1.0, 0.2394], ["N", 0.6667, 0.1667, 0.2394], ["N", 0.8333, 0.5, 0.2394], ["N", 0.0, 0.8333, 0.2394], ["N", 1.0, 0.3333, 0.2394], ["H", 0.3333, 1.0, 0.2616], ["H", 0.1667, 0.1667, 0.2616], ["H", 0.3333, 0.5, 0.2616], ["H", 0.5, 0.8333, 0.2616], ["H", 0.6667, 0.6667, 0.2616], ["H", 0.6667, 0.1667, 0.2616], ["H", 0.8333, 0.5, 0.2616], ["H", 0.0, 0.8333, 0.2616], ["H", 1.0, 0.3333, 0.2616], ["O", 0.4161, 0.2289, 0.7893], ["Zr", 0.4488, 0.469, 0.7289], ["Al", 0.6516, 0.151, 0.6651], ["O", 0.499, 0.5298, 0.648], ["Al", 0.1634, 0.6593, 0.6711], ["Al", 0.6563, 0.5115, 0.9484], ["O", 0.1783, 0.5223, 0.6932], ["N", 0.9599, 0.7593, 0.7466], ["O", 0.2991, 0.8092, 0.906], ["Al", 0.3168, 0.8307, 0.9436], ["Zr", 0.5419, 0.4431, 0.8778], ["O", 0.8169, 0.0656, 0.901], ["O", 0.6661, 0.851, 0.9627], ["O", 0.6565, 0.8069, 0.6521], ["N", 0.3764, 0.414, 0.9089], ["N", 0.5522, 0.792, 0.9064], ["O", 0.6571, 0.1853, 0.757], ["Zr", 0.8163, 0.4899, 0.6752], ["N", 0.5198, 0.5409, 0.9611], ["Al", 0.4231, 0.8058, 0.8786], ["Al", 0.019, 0.334, 0.9467], ["O", 0.0186, 0.2694, 0.8581], ["Al", 0.2165, 0.1383, 0.7745], ["Al", 0.2139, 0.2272, 0.6725], ["N", 0.3298, 0.1871, 0.9584], ["O", 0.0592, 0.0531, 0.7506], ["N", 0.8241, 0.1533, 0.6544], ["Zr", 0.6593, 0.9762, 0.9363], ["Zr", 0.6271, 0.9907, 0.8279], ["O", 0.956, 0.5123, 0.8535], ["Zr", 0.9971, 0.2589, 0.8134], ["N", 0.0423, 0.3153, 0.7596], ["O", 0.4068, 0.9141, 0.8044], ["O", 0.3489, 0.3751, 0.6919], ["Al", 0.8854, 0.2339, 0.8845], ["O", 0.4341, 0.8208, 0.7452], ["Al", 0.1052, 0.2221, 0.7356], ["O", 0.0026, 0.983, 0.9578], ["O", 0.9978, 0.3741, 0.9095], ["O", 0.9677, 0.4561, 0.9596], ["Al", 0.9687, 0.5501, 0.8158], ["O", 0.9849, 0.9801, 0.6493], ["Zr", 0.631, 0.3366, 0.7793], ["Zr", 0.584, 0.0077, 0.7291], ["Al", 0.2442, 0.8905, 0.8193], ["O", 0.4885, 0.7525, 0.8476], ["O", 0.2998, 0.0474, 0.843], ["Al", 0.9506, 0.0559, 0.9271], ["O", 0.9853, 0.6462, 0.91], ["O", 0.4501, 0.6488, 0.6963], ["N", 0.051, 0.1871, 0.6964], ["O", 0.0609, 0.4636, 0.804], ["O", 0.3184, 0.8035, 0.6936], ["O", 0.8683, 0.4695, 0.7521], ["N", 0.8324, 0.6498, 0.9594], ["Zr", 0.3302, 0.9926, 0.6782], ["Al", 0.1819, 0.5044, 0.7713], ["O", 0.618, 0.931, 0.692], ["O", 0.684, 0.5725, 0.6982], ["Al", 0.0083, 0.6274, 0.7363], ["O", 0.8339, 0.7739, 0.8], ["O", 0.4278, 0.1637, 0.8997], ["O", 0.7668, 0.2996, 0.8847], ["Al", 0.4322, 0.5968, 0.8269], ["N", 0.7714, 0.2032, 0.8235], ["Al", 0.0021, 0.8166, 0.7849], ["O", 0.2974, 0.1401, 0.6534], ["N", 0.4877, 0.9932, 0.9547], ["O", 0.006, 0.5125, 0.6496], ["Al", 0.3383, 0.5142, 0.6677], ["Zr", 0.2153, 0.3814, 0.8811], ["O", 0.2835, 0.276, 0.7459], ["Zr", 0.7218, 0.8233, 0.8786], ["O", 0.4997, 0.9976, 0.6484], ["Al", 0.7453, 0.3428, 0.8451], ["O", 0.2606, 0.5787, 0.8849], ["Al", 0.3099, 0.6609, 0.7213], ["N", 0.8274, 0.6619, 0.6495], ["Al", 0.4832, 0.7953, 0.6705], ["Al", 0.0416, 0.926, 0.7254], ["O", 0.6133, 0.8685, 0.7897], ["Al", 0.6764, 0.7517, 0.7826], ["Zr", 0.019, 0.3349, 0.6722], ["O", 0.5736, 0.6037, 0.8055], ["O", 0.5848, 0.4272, 0.7501], ["Zr", 0.4175, 0.5955, 0.9349], ["N", 0.8664, 0.1511, 0.9541], ["O", 0.8909, 0.8812, 0.9084], ["O", 0.8659, 0.3491, 0.6988], ["O", 0.1445, 0.8243, 0.6525], ["N", 0.667, 0.3477, 0.9567], ["N", 0.8928, 0.8562, 0.6988], ["N", 0.1882, 0.3489, 0.6484], ["Al", 0.7889, 0.708, 0.725], ["O", 0.0138, 0.6436, 0.697], ["O", 0.3337, 0.6198, 0.7972], ["Zr", 0.8431, 0.443, 0.9238], ["O", 0.2342, 0.7806, 0.8509], ["O", 0.3234, 0.5344, 0.7451], ["O", 0.1752, 0.9673, 0.7894], ["O", 0.0658, 0.7291, 0.8074], ["O", 0.7935, 0.0835, 0.7262], ["O", 0.7665, 0.9509, 0.845], ["Zr", 0.332, 0.2381, 0.827], ["Al", 0.4531, 0.114, 0.8657], ["N", 0.3618, 0.4257, 0.8482], ["N", 0.6813, 0.3228, 0.6521], ["Zr", 0.12, 0.6446, 0.8794], ["O", 0.5158, 0.9934, 0.8651], ["N", 0.6869, 0.636, 0.861], ["O", 0.1622, 0.6293, 0.7478], ["N", 0.1954, 0.3797, 0.9578], ["N", 0.7733, 0.4785, 0.8122], ["O", 0.168, 0.8312, 0.9586], ["O", 0.682, 0.4843, 0.9113], ["O", 0.1985, 0.9896, 0.7059], ["Zr", 0.8656, 0.2937, 0.7409], ["Al", 0.6614, 0.6487, 0.6641], ["O", 0.6575, 0.7053, 0.7463], ["Zr", 0.9809, 0.8006, 0.9375], ["Al", 0.4265, 0.7938, 0.7834], ["Al", 0.7282, 0.6159, 0.8232], ["O", 0.1126, 0.1905, 0.9119], ["O", 0.5305, 0.1082, 0.6981], ["Zr", 0.8363, 0.0055, 0.6847], ["Zr", 0.4824, 0.1748, 0.9398], ["Al", 0.2585, 0.2778, 0.9374], ["N", 0.1524, 0.2054, 0.8067], ["Al", 0.9757, 0.8267, 0.6649], ["N", 0.3265, 0.6691, 0.6489], ["N", 0.5518, 0.2965, 0.8498], ["O", 0.3312, 0.6918, 0.9599]]}, "definitions": "The barrier for holes is the channel's valence edge less the insulator's, and that for electrons is the insulator's conduction edge less the channel's. By our own rule, the glass's valence edge passes over one filled level for every 20 anions, which in oxides usually puts it 0.2 to 0.7 eV under the highest, and with nitrogen can put it further. Its conduction edge passes over up to as many empty levels that are spread over fewer than ten atoms.", "run_times": ["r²SCAN and HSE06 on the channel's crystal (4 atoms): 11 s on 16 vCPUs (Intel Xeon).", "melt, quench and vibrations of the glass with PET-MAD, 6 runs (119 atoms): 1,091 to 1,161 s each on 4 vCPUs (Intel Xeon).", "r²SCAN relaxation of the glass in the DFT code, 6 runs (119 atoms): 146 to 546 s each on 16 vCPUs (Intel Xeon).", "levels of the glass in the DFT code, once with HSE06 and twice with dielectric-dependent PBE0, 6 runs (119 atoms): 312 to 539 s each on 16 vCPUs (Intel Xeon).", "melt and quench of the insulator on the channel with PET-MAD, 10 runs (300 atoms): 769 to 1,227 s each on 16 vCPUs (AMD EPYC, Intel Xeon).", "r²SCAN relaxation of the stack in the DFT code, 10 runs (390 atoms): 394 to 904 s each on 16 vCPUs (Intel Xeon)."]}